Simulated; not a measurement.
{"formula": "ZrSiO4", "space_group": "I4_1/a", "property": "lattice thermal conductivity", "of": {"temperature_K": 300}, "method": {"name": "the phonons' Boltzmann equation with three-phonon, four-phonon and isotope scattering, and wave-like tunnelling between branches, on forces from r²SCAN", "program": "The DFT code, phono3py 4.13 and FourPhonon 1.3, with our own scripts for the force constants", "known_error": "In our test of r²SCAN near 300 K on 44 crystals that are bonded in three dimensions, it lay typically 13% above single crystals' measured values and 50% above polycrystals', and one in ten was off by a factor of 2."}, "notes": ["The crystal is taken as perfectly ordered, and any mixing of its elements on one kind of site, as in a solid solution, would usually lower the conductivity, and greatly if their masses differ widely.", "The conductivity is a mean over directions, for the perfect lattice as it is at 0 K, whether or not that survives to this temperature.", "The force constants were fitted to the forces in 118 randomly displaced supercells, with Born charges found by perturbation theory with r²SCAN.", "The strongest bonds set the cubic forces' share, which says little of a loosely held atom.", "The carriers' medians are weighted by the heat that each mode carries, and that of the free path needn't be the product of the other two. These medians follow whichever modes still carry the heat, so more scattering can raise them.", "Branches are counted from the lowest at each wavevector.", "The phonons' mesh has 810 wavevectors, and a listed mode's share of the heat is that of all its equivalent wavevectors together. The modes nearest Γ also stand for the longer waves that the mesh misses, so their shares, and those of the lowest frequencies, depend on the mesh.", "Tunnelling between branches is in the conductivity, and is left out of the shares of the heat and of the medians. Tunnelling isn't calculated again for any figure in grains, with one isotope or without four-phonon scattering.", "The grains' walls are taken to scatter every phonon.", "Wavevectors q are in the reciprocal axes of the conventional cell.", "The remaining notes are on the crystal's structure and ground state.", "The measured crystal that matches it was made under high pressure, and may be only metastable at normal pressure.", "A real form can lie above another if it is made at high pressure or temperature. DFT can also misrank two forms, as r²SCAN puts rutile above anatase, and hcp Co above bcc.", "The gap in r²SCAN is typically 20 to 30% too narrow, by our tests."], "values": {"conductivity_W_per_m_K": 16, "conductivity_by_axis_W_per_m_K": {"a": 18, "b": 18, "c": 12}, "isotopically_pure_conductivity_W_per_m_K": 17, "conductivity_in_100_nm_grains_W_per_m_K": 9.9, "lattice_thermal_diffusivity_mm2_per_s": 5.9, "isochoric_heat_capacity_MJ_per_m3_K": 2.76, "heat_carriers": {"median_free_path_nm": 53, "median_speed_km_per_s": 4.4, "median_lifetime_ps": 10, "percent_of_heat_capacity_that_carries_half_the_heat": 1.0}, "frequency_below_which_heat_is_carried_cm-1": {"50%": 102, "90%": 313}, "percent_of_heat_by_frequency_cm-1": {"0 to 50": 12, "50 to 100": 35, "100 to 150": 24, "150 to 200": 9, "200 to 250": 5, "250 to 300": 4, "300 to 350": 3, "350 to 400": 2, "400 to 450": 2, "over 450": 4}, "percent_of_heat_by_branch": {"1": 26, "2": 26, "3": 26, "4": 3, "5": 3, "6": 2, "7 to 36": 15}, "modes_that_carry_the_most_heat": [{"branch": 3, "at": "q = (1/9, 0, 0)", "equivalent_wavevectors": 4, "frequency_cm-1": 72, "speed_km_per_s": 9.1, "lifetime_ps": 36, "percent_of_heat": 6.5}, {"branch": 2, "at": "q = (1/9, 0, 0)", "equivalent_wavevectors": 4, "frequency_cm-1": 41, "speed_km_per_s": 5.6, "lifetime_ps": 54, "percent_of_heat": 3.6}, {"branch": 3, "at": "q = (1/9, 0, 1/5)", "equivalent_wavevectors": 8, "frequency_cm-1": 86, "speed_km_per_s": 8.3, "lifetime_ps": 15, "percent_of_heat": 3.5}, {"branch": 1, "at": "q = (1/9, 0, 1/5)", "equivalent_wavevectors": 8, "frequency_cm-1": 46, "speed_km_per_s": 4.6, "lifetime_ps": 43, "percent_of_heat": 3.1}, {"branch": 2, "at": "q = (1/9, 0, 1/5)", "equivalent_wavevectors": 8, "frequency_cm-1": 50, "speed_km_per_s": 5.1, "lifetime_ps": 29, "percent_of_heat": 2.6}, {"branch": 2, "at": "q = (1/9, 1/9, 0)", "equivalent_wavevectors": 4, "frequency_cm-1": 53, "speed_km_per_s": 5.0, "lifetime_ps": 57, "percent_of_heat": 2.5}, {"branch": 1, "at": "q = (1/9, 0, 0)", "equivalent_wavevectors": 4, "frequency_cm-1": 35, "speed_km_per_s": 4.4, "lifetime_ps": 51, "percent_of_heat": 2.2}, {"branch": 3, "at": "q = (1/9, 1/9, 1/5)", "equivalent_wavevectors": 8, "frequency_cm-1": 111, "speed_km_per_s": 8.1, "lifetime_ps": 10, "percent_of_heat": 2.1}], "heat_capacity_weighted_anharmonic_linewidth_percent_of_frequency": 0.84, "cubic_forces_at_classical_thermal_displacements_percent_of_harmonic": 12, "four_phonon_percent_of_heat_carrying_phonons_scattering": 2, "tunnelling_percent_of_conductivity": 2}, "measured": ["Measured on ZrSiO4 (zircon, I41/amd): thermal conductivity 5.1 W/(m K) (298 K).", "Measured on ZrSiO4 (zircon, I41/amd): thermal conductivity 0.0401 W/(cm K), or 4.01 W/(m K) (single crystal, in the basal plane, 318.7 K, natural crystal with some impurity).", "Measured on ZrSiO4 (zircon, I41/amd): thermal conductivity 4.05 W/(m K) (single crystal, along c, 311 K, natural mineral, high vacuum apparatus).", "Measured on ZrSiO4 (phase not stated): thermal conductivity 5.81 W/(m K) (ceramic).", "Measured on ZrSiO4 (zircon, I41/amd): thermal conductivity 0.0401 W/(cm K) (single crystal, in the basal plane, 318.7 K, natural crystal with some impurity).", "Measured on ZrSiO4 (zircon, I41/amd): thermal conductivity 0.0392 W/(cm K) (single crystal, along c, 318.8 K, natural crystal with some impurity).", "Measured on ZrSiO4 (zircon, I41/amd): thermal conductivity 5.02 W/(m K) (ceramic, 298 K).", "Measured on ZrSiO4 (zircon, I41/amd): thermal conductivity 4.01 W/(m K) (single crystal, in the basal plane, 318.7 K, natural crystal with some impurity)."], "structure": {"origin_choice": 2, "cell": {"a": 4.739, "c": 10.534}, "sites": [["Zr", "4a", 0, 0.25, 0.125], ["Si", "4b", 0, 0.25, 0.625], ["O", "16f", 0.1569, 0.0087, 0.2977]], "relaxed_in": "r²SCAN", "starting_structure": "a measured one from the Crystallography Open Database"}, "ground_state": {"method": "r²SCAN", "program": "dft", "energy_above_hull_meV_per_atom": 69, "magnetic_order": "none"}, "notes_on_the_results": {"notes": ["The conductivity would be 2% higher without four-phonon scattering, and unchanged in the relaxation-time approximation.", "Our own correction for the longest sound waves, which phono3py's mesh samples poorly, gives 14% of the conductivity.", "A separate calculation of its harmonic spectrum, by frozen waves, found no imaginary mode at its own wavevectors.", "The remaining notes are on the crystal's structure and ground state.", "The crystal lies 69 meV per atom above another structure of this formula, a measured one (COD 9005518) in space group I4_1/amd."]}, "run_times": {"this_property": ["Drawing of randomly displaced supercells: 2 s on 4 vCPUs (AMD EPYC).", "r²SCAN single point, 34 runs (60 atoms): from 6 s to 11 s (both of those: 2×2×2 k-mesh) on 16 vCPUs (AMD EPYC), summing to 4.6 min.", "r²SCAN single point, 88 runs: from 8 s (36 atoms, 6 k-points) to 20 s (48 atoms, 12 k-points) on 4 vCPUs (AMD EPYC), summing to 21 min.", "r²SCAN DFPT permittivity and Born charges with their ground state (12 atoms, 75 k-points, 75-point k-mesh for the density and further k-points of its own for the field's response): 6 s on 16 vCPUs (AMD EPYC).", "phono3py and FourPhonon, phonon Boltzmann transport with three-phonon scattering and randomly sampled four-phonon processes, after a fit of force constants to given forces (12 atoms, 810 three-phonon q-points): 3.2 min on 16 vCPUs (Intel Xeon).", "Together these used 3.5 vCPU-hours."]}}